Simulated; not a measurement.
{"material": "amorphous Ti₀.₈Sc₀.₂O₁.₉ on Si", "family": "amorphous insulators on silicon, germanium and other cubic channels", "design": {"channel": "Si", "host": "Ti", "guest": "Sc", "share": 0.2, "nitrogen": 0}, "what": "one periodic stack of amorphous Ti₀.₈Sc₀.₂O₁.₉ and Si(001), with two interfaces", "formula": "Sc8Ti32O92Si88", "method": "A stack is periodic, with two abrupt interfaces on Si(001), and has no native oxide, interlayer, hydrogen or fixed charge. The insulator has just enough extra anions to take the electrons of the faces' cut bonds. The insulator was melted and quenched between the faces by the learned potential PET-MAD, with every mass set to 25 u, under restraints that keep the channel whole, its back bonds free of anions, the anions apart and the film unpolarised. Then r²SCAN relaxed it for up to about eight steps at one k-point, with the channel's inner planes held, and lined up the two sides by the potentials at their atoms. The insulator's edges are medians over 6 cells of the glass alone, which PET-MAD quenched and r²SCAN relaxed. They are from PBE0 with 1/ε∞ of exact exchange, in one snapshot of PET-MAD's zero-point and 300 K vibrations. The channel's edges are HSE06's at r²SCAN's lattice, with the valence edge raised as spin–orbit coupling raises r²SCAN's. The code is our DFT code, but for the channel's lattice and spin–orbit shift and the glass's ε∞, which are VASP's.", "check_against_measurements": {"summary": "This method failed its check, against internal photoemission from one group on 12 channels and photoemission from seven groups on silicon. Between channels, a change in the insulator's conduction edge over the channel's valence edge was 0.68 eV off (root mean square), where 0.5 was allowed and predicting no change gives 0.70. A change of insulator was 0.69 eV off for electrons, against 0.64, and 0.87 for holes, against 0.92. Without silica, both were about twice as far off as predicting no change. Against internal photoemission, the conduction edges of insulators other than silica lay 0.5 eV too low on silicon, on average, and 0.5 eV too high on germanium. Barriers for holes were 0.7 eV too high on average, and Al₂O₃'s and HfO₂'s on silicon 0.9 to 2.3 eV too high. Nine of the alloy channels weren't compared, SiGe among them. The channel's gap, which the barrier for electrons subtracts, is unchecked, as are the density, the permittivity and the bonds.", "properties": {}}, "caveats": ["The potential feels no long-range field, and it sets where the ions near the interface end up, and so the interface's dipole. Melting eight pairs again in r²SCAN moved their mean barriers by up to 0.7 eV, and the standard errors leave that out.", "A stack has a gap if r²SCAN gives it over 0.3 eV at its one k-point. The others are averaged in, and the mean is unsound if they are the majority.", "By our own rule, a cell is partly crystallised if its cations' strongest Bragg peak is over half a perfect crystal's. Glassy ones have 0.15 to 0.4 of it, and some lie between.", "The hybrid's gaps of these glasses can miss those of real films by about 2 eV either way. Silica's is 9.9 eV against a measured 8.9 (Afanas'ev and Stesmans, 2000)."], "against_photoemission": "This very pair wasn't compared. In the check's TiO₂ on Si, the barrier for holes is 1.13 eV above one group's measured value. This design may miss by another amount.", "this_stack": {"electron_barrier_ev": null, "hole_barrier_ev": null, "r2scan_gap_at_one_k_point_ev": 0.083}, "mean_of_all_stacks": {"electron_barrier_ev": null, "hole_barrier_ev": null, "percent_with_a_gap": 10.0}, "partly_crystallised": false, "strongest_bragg_peak_of_the_cations": 0.241, "mean_atom_of_the_channel_faces": {"bonds_to_insulator_anions": 2.062, "bonds_to_insulator_cations": 0.062, "bonds_along_the_face": 0.0, "share_with_under_four_bonds": 0.0}, "largest_force_left_ev_angstrom": 0.221, "quench_ps": 14.7, "structure_from_learned_potential": {"lattice_angstrom": [[10.88, 0.0, 0.0], [0.0, 10.88, 0.0], [0.0, 0.0, 31.783]], "sites_fractional": [["Si", 0.9804, 0.9764, 0.4281], ["Si", 0.2807, 0.2688, 0.4448], ["Si", 0.035, 0.5495, 0.4312], ["Si", 0.2424, 0.7434, 0.4193], ["Si", 0.446, 0.9452, 0.4359], ["Si", 0.7317, 0.2598, 0.4371], ["Si", 0.5002, 0.4754, 0.4289], ["Si", 0.7784, 0.7694, 0.4296], ["Si", 0.1376, 0.3815, 0.3929], ["Si", 0.3658, 0.1186, 0.3927], ["Si", 0.1179, 0.8765, 0.3811], ["Si", 0.3817, 0.6152, 0.3854], ["Si", 0.6262, 0.368, 0.3826], ["Si", 0.8668, 0.1305, 0.3924], ["Si", 0.6164, 0.8703, 0.392], ["Si", 0.883, 0.6316, 0.3837], ["Si", 0.0013, 0.2552, 0.3482], ["Si", 0.2495, 0.0045, 0.343], ["Si", 0.9991, 0.7509, 0.3391], ["Si", 0.2496, 0.4964, 0.3431], ["Si", 0.4943, 0.2397, 0.3443], ["Si", 0.7441, 0.0019, 0.3468], ["Si", 0.503, 0.7481, 0.3439], ["Si", 0.7523, 0.5014, 0.3429], ["Si", 0.125, 0.125, 0.2995], ["Si", 0.375, 0.375, 0.2995], ["Si", 0.125, 0.625, 0.2995], ["Si", 0.375, 0.875, 0.2995], ["Si", 0.625, 0.125, 0.2995], ["Si", 0.875, 0.375, 0.2995], ["Si", 0.625, 0.625, 0.2995], ["Si", 0.875, 0.875, 0.2995], ["Si", 0.0, 0.0, 0.2567], ["Si", 0.25, 0.25, 0.2567], ["Si", 0.0, 0.5, 0.2567], ["Si", 0.25, 0.75, 0.2567], ["Si", 0.5, 0.0, 0.2567], ["Si", 0.75, 0.25, 0.2567], ["Si", 0.5, 0.5, 0.2567], ["Si", 0.75, 0.75, 0.2567], ["Si", 0.125, 0.375, 0.2139], ["Si", 0.375, 0.125, 0.2139], ["Si", 0.125, 0.875, 0.2139], ["Si", 0.375, 0.625, 0.2139], ["Si", 0.625, 0.375, 0.2139], ["Si", 0.875, 0.125, 0.2139], ["Si", 0.625, 0.875, 0.2139], ["Si", 0.875, 0.625, 0.2139], ["Si", 0.0, 0.25, 0.1712], ["Si", 0.25, 0.0, 0.1712], ["Si", 0.0, 0.75, 0.1712], ["Si", 0.25, 0.5, 0.1712], ["Si", 0.5, 0.25, 0.1712], ["Si", 0.75, 0.0, 0.1712], ["Si", 0.5, 0.75, 0.1712], ["Si", 0.75, 0.5, 0.1712], ["Si", 0.125, 0.125, 0.1284], ["Si", 0.375, 0.375, 0.1284], ["Si", 0.125, 0.625, 0.1284], ["Si", 0.375, 0.875, 0.1284], ["Si", 0.625, 0.125, 0.1284], ["Si", 0.875, 0.375, 0.1284], ["Si", 0.625, 0.625, 0.1284], ["Si", 0.875, 0.875, 0.1284], ["Si", 0.0042, 0.0, 0.0862], ["Si", 0.2543, 0.2438, 0.0852], ["Si", 0.0054, 0.4986, 0.0864], ["Si", 0.2536, 0.7441, 0.0851], ["Si", 0.503, 0.9994, 0.085], ["Si", 0.7509, 0.2452, 0.0855], ["Si", 0.5033, 0.5003, 0.0849], ["Si", 0.7506, 0.7449, 0.086], ["Si", 0.1317, 0.373, 0.0443], ["Si", 0.3787, 0.1205, 0.0403], ["Si", 0.1307, 0.8745, 0.0446], ["Si", 0.3806, 0.6234, 0.0402], ["Si", 0.6307, 0.3744, 0.0432], ["Si", 0.8776, 0.1197, 0.0429], ["Si", 0.6268, 0.87, 0.0435], ["Si", 0.8782, 0.6195, 0.0444], ["Si", 0.9903, 0.2635, 0.0035], ["Si", 0.2743, 0.9692, 0.9988], ["Si", 0.9861, 0.766, 0.0053], ["Si", 0.278, 0.4698, 0.0004], ["Si", 0.4889, 0.2687, 0.0005], ["Si", 0.7765, 0.9675, 0.002], ["Si", 0.4896, 0.7673, 0.9977], ["Si", 0.7828, 0.4708, 0.0009], ["O", 0.3703, 0.405, 0.7312], ["O", 0.0606, 0.5497, 0.7322], ["O", 0.2897, 0.0958, 0.8856], ["O", 0.5054, 0.1466, 0.715], ["Ti", 0.5671, 0.3233, 0.5874], ["O", 0.4785, 0.9769, 0.4844], ["Sc", 0.8195, 0.5345, 0.6002], ["O", 0.2651, 0.2255, 0.702], ["O", 0.6451, 0.4783, 0.6177], ["O", 0.7258, 0.5251, 0.9594], ["Ti", 0.6967, 0.7028, 0.7455], ["O", 0.4389, 0.5683, 0.6598], ["O", 0.056, 0.0168, 0.4696], ["O", 0.5086, 0.3957, 0.5406], ["O", 0.0821, 0.0042, 0.7028], ["O", 0.8819, 0.866, 0.9899], ["O", 0.6031, 0.5013, 0.4651], ["O", 0.5537, 0.565, 0.7433], ["O", 0.2898, 0.7383, 0.8997], ["Sc", 0.1755, 0.3725, 0.7328], ["O", 0.8012, 0.1471, 0.8153], ["O", 0.8033, 0.8407, 0.7537], ["O", 0.291, 0.055, 0.6355], ["O", 0.3297, 0.8104, 0.6478], ["O", 0.2238, 0.006, 0.9518], ["O", 0.0246, 0.0563, 0.891], ["O", 0.5217, 0.7365, 0.8705], ["O", 0.714, 0.0165, 0.959], ["Ti", 0.9163, 0.2351, 0.7794], ["O", 0.0224, 0.5899, 0.8134], ["Ti", 0.3064, 0.6631, 0.671], ["O", 0.0013, 0.7521, 0.6931], ["Sc", 0.9883, 0.8854, 0.7417], ["O", 0.7913, 0.1986, 0.9062], ["O", 0.9978, 0.5256, 0.8916], ["Ti", 0.3992, 0.5423, 0.7636], ["O", 0.4687, 0.2931, 0.637], ["O", 0.1068, 0.8762, 0.6113], ["O", 0.165, 0.6037, 0.6503], ["O", 0.5571, 0.2178, 0.9584], ["O", 0.6086, 1.0, 0.7827], ["Ti", 0.4335, 0.1315, 0.8573], ["O", 0.977, 0.1813, 0.5357], ["O", 0.5834, 0.7609, 0.7859], ["O", 0.4091, 0.1677, 0.8016], ["O", 0.9137, 0.3377, 0.8343], ["O", 0.4578, 0.5121, 0.899], ["Ti", 0.9758, 0.8221, 0.6402], ["O", 0.0791, 0.2824, 0.7788], ["Ti", 0.7794, 0.9867, 0.7931], ["Ti", 0.0155, 0.5739, 0.6758], ["Ti", 0.4496, 0.2875, 0.6922], ["O", 0.336, 0.8401, 0.4439], ["O", 0.358, 0.1858, 0.4852], ["Sc", 0.1321, 0.6421, 0.917], ["O", 0.7856, 0.5035, 0.5378], ["O", 0.617, 0.2066, 0.4658], ["Ti", 0.0302, 0.9221, 0.8559], ["O", 0.6772, 0.4222, 0.8777], ["Ti", 0.6891, 0.4285, 0.7544], ["O", 0.2285, 0.5064, 0.953], ["Ti", 0.1418, 0.6271, 0.7737], ["Ti", 0.774, 0.5297, 0.4827], ["Ti", 0.5968, 0.5337, 0.67], ["Ti", 0.2962, 0.4077, 0.906], ["Ti", 0.1419, 0.1397, 0.9177], ["O", 0.0664, 0.1996, 0.9656], ["O", 0.5963, 0.2033, 0.8633], ["Sc", 0.0868, 0.4165, 0.8366], ["O", 0.2244, 0.0589, 0.5417], ["Ti", 0.4647, 0.0624, 0.7617], ["O", 0.9288, 0.3834, 0.5927], ["Ti", 0.2801, 0.8616, 0.7983], ["Ti", 0.9449, 0.3294, 0.6468], ["Ti", 0.5344, 0.3907, 0.8511], ["Ti", 0.7675, 0.2751, 0.8583], ["Ti", 0.3859, 0.638, 0.8632], ["O", 0.5121, 0.0172, 0.9017], ["O", 0.8282, 0.2221, 0.6682], ["O", 0.875, 0.8779, 0.443], ["O", 0.4526, 0.5155, 0.8203], ["O", 0.765, 0.6595, 0.8748], ["O", 0.3429, 0.9479, 0.754], ["O", 0.8706, 0.4849, 0.6627], ["O", 0.0418, 0.1723, 0.6493], ["O", 0.1639, 0.3031, 0.8947], ["O", 0.9464, 0.533, 0.4718], ["O", 0.9569, 0.945, 0.8062], ["Sc", 0.8508, 0.3081, 0.5379], ["O", 0.5535, 0.7129, 0.9572], ["O", 0.3946, 0.9123, 0.5668], ["O", 0.0752, 0.3944, 0.6774], ["O", 0.2962, 0.6487, 0.7303], ["O", 0.3833, 0.8711, 0.9819], ["O", 0.4928, 0.1684, 0.5498], ["O", 0.6292, 0.3585, 0.8004], ["O", 0.8879, 0.3665, 0.9902], ["O", 0.3151, 0.699, 0.8095], ["O", 0.1446, 0.6513, 0.4446], ["O", 0.4185, 0.9363, 0.8348], ["Ti", 0.1827, 0.1092, 0.673], ["O", 0.7484, 0.6951, 0.4727], ["Ti", 0.1067, 0.1316, 0.5074], ["O", 0.7334, 0.9114, 0.8421], ["Ti", 0.9169, 0.6341, 0.8603], ["O", 0.2338, 0.5192, 0.8707], ["O", 0.3982, 0.3004, 0.8747], ["O", 0.2215, 0.4792, 0.7878], ["O", 0.0628, 0.7057, 0.9678], ["O", 0.7757, 0.5737, 0.7672], ["Ti", 0.3938, 0.0413, 0.5296], ["Sc", 0.6336, 0.6017, 0.9143], ["Sc", 0.3478, 0.9189, 0.9032], ["O", 0.1913, 0.9158, 0.8454], ["O", 0.3782, 0.3628, 0.9826], ["O", 0.804, 0.3423, 0.473], ["O", 0.606, 0.3823, 0.7018], ["O", 0.6832, 0.6691, 0.6876], ["O", 0.1532, 0.2629, 0.4734], ["O", 0.8687, 0.9479, 0.6564], ["Ti", 0.5771, 0.8544, 0.8308], ["O", 0.0085, 0.7682, 0.8803], ["O", 0.9248, 0.6776, 0.619], ["Ti", 0.4972, 0.2717, 0.5006], ["O", 0.8325, 0.3372, 0.7483], ["Ti", 0.2745, 0.914, 0.6064], ["O", 0.8893, 0.0804, 0.7426], ["Ti", 0.9142, 0.0879, 0.6822], ["Ti", 0.6405, 0.12, 0.9221], ["O", 0.711, 0.2618, 0.5742], ["O", 0.3988, 0.3775, 0.4532], ["O", 0.131, 0.8035, 0.7719]]}, "structure_after_r2scan": {"lattice_angstrom": [[10.88, 0.0, 0.0], [0.0, 10.88, 0.0], [0.0, 0.0, 31.783]], "sites_fractional": [["Si", 0.9719, 0.967, 0.4268], ["Si", 0.2767, 0.2623, 0.4401], ["Si", 0.0327, 0.5495, 0.4276], ["Si", 0.239, 0.7446, 0.4169], ["Si", 0.4438, 0.9453, 0.4328], ["Si", 0.7312, 0.2573, 0.4341], ["Si", 0.4952, 0.4784, 0.4225], ["Si", 0.7714, 0.7607, 0.4242], ["Si", 0.1352, 0.38, 0.3915], ["Si", 0.3659, 0.1159, 0.3912], ["Si", 0.1146, 0.8777, 0.38], ["Si", 0.3784, 0.6205, 0.3826], ["Si", 0.6295, 0.3696, 0.3801], ["Si", 0.8657, 0.1266, 0.3918], ["Si", 0.6135, 0.8704, 0.3899], ["Si", 0.8837, 0.63, 0.3803], ["Si", 0.0003, 0.2535, 0.3475], ["Si", 0.2485, 0.0033, 0.3421], ["Si", 0.0001, 0.7516, 0.3376], ["Si", 0.2478, 0.4955, 0.3422], ["Si", 0.4942, 0.2392, 0.3434], ["Si", 0.7433, 0.0007, 0.3458], ["Si", 0.502, 0.7493, 0.3421], ["Si", 0.7532, 0.5017, 0.3409], ["Si", 0.125, 0.125, 0.2995], ["Si", 0.375, 0.375, 0.2995], ["Si", 0.125, 0.625, 0.2995], ["Si", 0.375, 0.875, 0.2995], ["Si", 0.625, 0.125, 0.2995], ["Si", 0.875, 0.375, 0.2995], ["Si", 0.625, 0.625, 0.2995], ["Si", 0.875, 0.875, 0.2995], ["Si", 0.0, 0.0, 0.2567], ["Si", 0.25, 0.25, 0.2567], ["Si", 0.0, 0.5, 0.2567], ["Si", 0.25, 0.75, 0.2567], ["Si", 0.5, 0.0, 0.2567], ["Si", 0.75, 0.25, 0.2567], ["Si", 0.5, 0.5, 0.2567], ["Si", 0.75, 0.75, 0.2567], ["Si", 0.125, 0.375, 0.2139], ["Si", 0.375, 0.125, 0.2139], ["Si", 0.125, 0.875, 0.2139], ["Si", 0.375, 0.625, 0.2139], ["Si", 0.625, 0.375, 0.2139], ["Si", 0.875, 0.125, 0.2139], ["Si", 0.625, 0.875, 0.2139], ["Si", 0.875, 0.625, 0.2139], ["Si", 0.0, 0.25, 0.1712], ["Si", 0.25, 0.0, 0.1712], ["Si", 0.0, 0.75, 0.1712], ["Si", 0.25, 0.5, 0.1712], ["Si", 0.5, 0.25, 0.1712], ["Si", 0.75, 0.0, 0.1712], ["Si", 0.5, 0.75, 0.1712], ["Si", 0.75, 0.5, 0.1712], ["Si", 0.125, 0.125, 0.1284], ["Si", 0.375, 0.375, 0.1284], ["Si", 0.125, 0.625, 0.1284], ["Si", 0.375, 0.875, 0.1284], ["Si", 0.625, 0.125, 0.1284], ["Si", 0.875, 0.375, 0.1284], ["Si", 0.625, 0.625, 0.1284], ["Si", 0.875, 0.875, 0.1284], ["Si", 0.001, 0.0034, 0.0862], ["Si", 0.2511, 0.2479, 0.0853], ["Si", 0.0029, 0.5013, 0.086], ["Si", 0.252, 0.746, 0.0853], ["Si", 0.5017, 0.0013, 0.0851], ["Si", 0.7482, 0.2476, 0.0849], ["Si", 0.5025, 0.5012, 0.0845], ["Si", 0.7494, 0.7462, 0.0857], ["Si", 0.1283, 0.3759, 0.0432], ["Si", 0.3777, 0.1268, 0.0409], ["Si", 0.1268, 0.8768, 0.0453], ["Si", 0.38, 0.6266, 0.0398], ["Si", 0.6282, 0.3768, 0.0414], ["Si", 0.8761, 0.1243, 0.0419], ["Si", 0.6261, 0.8737, 0.0431], ["Si", 0.8766, 0.6225, 0.0431], ["Si", 0.9853, 0.2699, 0.0018], ["Si", 0.2691, 0.9782, 0.0019], ["Si", 0.9828, 0.7725, 0.0048], ["Si", 0.2759, 0.4744, 0.0005], ["Si", 0.4848, 0.2722, 0.9985], ["Si", 0.7749, 0.9722, 0.0016], ["Si", 0.4882, 0.7729, 0.9976], ["Si", 0.7796, 0.4757, 0.9996], ["O", 0.373, 0.411, 0.7337], ["O", 0.0605, 0.5602, 0.7355], ["O", 0.2968, 0.0941, 0.8878], ["O", 0.5034, 0.1604, 0.7169], ["Ti", 0.5484, 0.2672, 0.5839], ["O", 0.4736, 0.9805, 0.4814], ["Sc", 0.8228, 0.557, 0.5958], ["O", 0.2693, 0.2392, 0.6982], ["O", 0.6588, 0.5241, 0.6185], ["O", 0.7206, 0.5342, 0.9584], ["Ti", 0.6923, 0.719, 0.7438], ["O", 0.4313, 0.5663, 0.6575], ["O", 0.0451, 0.0037, 0.4692], ["O", 0.5092, 0.3707, 0.5413], ["O", 0.079, 0.0181, 0.7014], ["O", 0.8788, 0.8709, 0.9878], ["O", 0.5806, 0.4715, 0.4661], ["O", 0.5511, 0.5758, 0.7439], ["O", 0.2915, 0.7607, 0.8982], ["Sc", 0.178, 0.3782, 0.7339], ["O", 0.8037, 0.1566, 0.8144], ["O", 0.8022, 0.8534, 0.7502], ["O", 0.284, 0.0605, 0.6321], ["O", 0.337, 0.8155, 0.6488], ["O", 0.2221, 0.0173, 0.9543], ["O", 0.0331, 0.0755, 0.8858], ["O", 0.521, 0.7464, 0.8673], ["O", 0.7114, 0.0208, 0.9581], ["Ti", 0.9154, 0.2469, 0.7779], ["O", 0.0172, 0.6046, 0.8154], ["Ti", 0.3084, 0.6682, 0.6713], ["O", 0.9872, 0.7614, 0.6871], ["Sc", 0.9865, 0.8917, 0.738], ["O", 0.7921, 0.2041, 0.9057], ["O", 0.0007, 0.5415, 0.8927], ["Ti", 0.4008, 0.5502, 0.7642], ["O", 0.4741, 0.2924, 0.6373], ["O", 0.1038, 0.8797, 0.6092], ["O", 0.1637, 0.6202, 0.649], ["O", 0.5493, 0.2195, 0.9555], ["O", 0.6148, 0.0155, 0.7767], ["Ti", 0.4344, 0.1364, 0.8567], ["O", 0.9653, 0.1836, 0.5332], ["O", 0.5759, 0.7772, 0.783], ["O", 0.4083, 0.1844, 0.8017], ["O", 0.9205, 0.3446, 0.8335], ["O", 0.4591, 0.5239, 0.899], ["Ti", 0.9603, 0.8381, 0.6345], ["O", 0.0769, 0.2702, 0.7699], ["Ti", 0.7786, 0.999, 0.7898], ["Ti", 0.0267, 0.5842, 0.6798], ["Ti", 0.4531, 0.2988, 0.6926], ["O", 0.3332, 0.8414, 0.4409], ["O", 0.3668, 0.2063, 0.4832], ["Sc", 0.1395, 0.6577, 0.9177], ["O", 0.7831, 0.5011, 0.5351], ["O", 0.6117, 0.2081, 0.4615], ["Ti", 0.036, 0.9398, 0.8517], ["O", 0.6795, 0.4297, 0.8758], ["Ti", 0.689, 0.4415, 0.7528], ["O", 0.2287, 0.5194, 0.9536], ["Ti", 0.1419, 0.6339, 0.7778], ["Ti", 0.7747, 0.5173, 0.4799], ["Ti", 0.5954, 0.552, 0.6679], ["Ti", 0.307, 0.4192, 0.9085], ["Ti", 0.1459, 0.1513, 0.9172], ["O", 0.0593, 0.2081, 0.9625], ["O", 0.5993, 0.2097, 0.8616], ["Sc", 0.0857, 0.4333, 0.8446], ["O", 0.2198, 0.0767, 0.5351], ["Ti", 0.4606, 0.0724, 0.7634], ["O", 0.9287, 0.3923, 0.5907], ["Ti", 0.2799, 0.8733, 0.7923], ["Ti", 0.9517, 0.3477, 0.6453], ["Ti", 0.536, 0.3964, 0.85], ["Ti", 0.7706, 0.2818, 0.8581], ["Ti", 0.3839, 0.6502, 0.8622], ["O", 0.5201, 0.0166, 0.8972], ["O", 0.835, 0.2465, 0.667], ["O", 0.8688, 0.8649, 0.4407], ["O", 0.4508, 0.5248, 0.8212], ["O", 0.766, 0.6727, 0.8743], ["O", 0.3373, 0.9643, 0.7482], ["O", 0.8879, 0.5155, 0.6573], ["O", 0.0472, 0.1894, 0.6479], ["O", 0.1707, 0.3145, 0.8943], ["O", 0.9423, 0.5306, 0.4681], ["O", 0.9551, 0.9484, 0.8031], ["Sc", 0.8409, 0.3075, 0.5406], ["O", 0.5438, 0.7311, 0.9534], ["O", 0.3643, 0.9037, 0.561], ["O", 0.0814, 0.4083, 0.6784], ["O", 0.2972, 0.6519, 0.7301], ["O", 0.3804, 0.8811, 0.9826], ["O", 0.4875, 0.1316, 0.558], ["O", 0.6251, 0.3692, 0.7983], ["O", 0.8834, 0.3714, 0.9864], ["O", 0.3095, 0.7079, 0.809], ["O", 0.1414, 0.6508, 0.4415], ["O", 0.4254, 0.9571, 0.8249], ["Ti", 0.1851, 0.1197, 0.6716], ["O", 0.7279, 0.6729, 0.4629], ["Ti", 0.0917, 0.1291, 0.5038], ["O", 0.7317, 0.9214, 0.8386], ["Ti", 0.9206, 0.6559, 0.8625], ["O", 0.2377, 0.5339, 0.873], ["O", 0.4021, 0.3079, 0.876], ["O", 0.2136, 0.4816, 0.7908], ["O", 0.0594, 0.7194, 0.9659], ["O", 0.7747, 0.587, 0.7631], ["Ti", 0.3843, 0.0404, 0.5265], ["Sc", 0.6323, 0.6145, 0.9138], ["Sc", 0.3595, 0.928, 0.9152], ["O", 0.1902, 0.9438, 0.8336], ["O", 0.3738, 0.367, 0.9789], ["O", 0.8007, 0.3379, 0.4715], ["O", 0.6086, 0.399, 0.7], ["O", 0.6692, 0.6942, 0.6876], ["O", 0.1485, 0.2481, 0.4679], ["O", 0.8679, 0.9736, 0.6533], ["Ti", 0.5752, 0.867, 0.829], ["O", 0.0184, 0.7881, 0.8787], ["O", 0.8872, 0.7269, 0.6038], ["Ti", 0.4994, 0.3099, 0.4882], ["O", 0.8335, 0.352, 0.7467], ["Ti", 0.2702, 0.9107, 0.6071], ["O", 0.8828, 0.093, 0.7405], ["Ti", 0.917, 0.1064, 0.6813], ["Ti", 0.6423, 0.1246, 0.921], ["O", 0.7083, 0.2512, 0.5775], ["O", 0.3856, 0.3841, 0.4436], ["O", 0.1323, 0.808, 0.7663]]}, "definitions": "The barrier for holes is the channel's valence edge less the insulator's, and that for electrons is the insulator's conduction edge less the channel's. By our own rule, the glass's valence edge passes over one filled level for every 20 anions, which in oxides usually puts it 0.2 to 0.7 eV under the highest, and with nitrogen can put it further. Its conduction edge passes over up to as many empty levels that are spread over fewer than ten atoms.", "notes_on_the_results": {"why_null": "Most of this design's stacks have no gap, so charge can cross their interfaces and pin the line-up. The mean barriers are left null, as are those of each stack with no gap."}, "run_times": ["r²SCAN and HSE06 on the channel's crystal in our DFT code (8 atoms): 26 s on 16 vCPUs (Intel Xeon).", "melt, quench and vibrations of the glass with PET-MAD, 6 runs (116 atoms): 2,890 to 3,212 s each on 4 vCPUs (AMD EPYC).", "r²SCAN relaxation of the glass in our DFT code, 6 runs (116 atoms): 188 to 432 s each on 16 vCPUs (AMD EPYC, Intel Xeon).", "levels of the glass in our DFT code, once with HSE06 and twice with dielectric-dependent PBE0, 6 runs (116 atoms): 326 to 582 s each on 16 vCPUs (AMD EPYC, Intel Xeon).", "melt and quench of the insulator on the channel with PET-MAD, 10 runs (220 atoms): 549 to 1,225 s each on 16 vCPUs (AMD EPYC, Intel Xeon).", "r²SCAN relaxation of the stack in our DFT code, 10 runs (220 atoms): 139 to 567 s each on 16 vCPUs (AMD EPYC, Intel Xeon)."]}